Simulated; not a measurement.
{"formula": "Ag2TiO3", "space_group": "C2/c", "property": "electric field gradients and quadrupole couplings", "method": {"name": "r²SCAN", "program": "dft", "known_error": "In our tests on 74 crystals, 83 quadrupole couplings of various elements lay typically 10% from the measured ones, and within 25% four times in five, though small ones can be far off."}, "notes": ["The gradients are for atoms at rest. Vzz is the tensor's principal value of largest size. A coupling is the size of eQVzz/h, for the isotope's tabulated quadrupole moment Q (Stone, IAEA, INDC(NDS)-0833, 2021). A site's number counts its element's sites in the structure's order.", "The remaining notes are on the crystal's structure and ground state.", "r²SCAN puts Cu's and Ag's filled d levels too high, so such a compound's gap is typically 0.8 to 1.5 eV too narrow, and can close."], "caution": "Some of these results are doubtful; see the notes after them.", "structure": {"cell": {"a": 17.148, "b": 7.708, "c": 5.001, "beta": 104.95}, "sites": [["Ag", "8f", 0.0945, 0.0939, 0.0846], ["Ag", "8f", 0.2498, 0.3721, 0.2346], ["Ti", "8f", 0.0767, 0.3785, 0.6191], ["O", "4e", 0, 0.4265, 0.25], ["O", "4e", 0, 0.7653, 0.25], ["O", "8f", 0.134, 0.1945, 0.5372], ["O", "8f", 0.1352, 0.4314, 0.9892]], "relaxed_in": "r²SCAN", "starting_structure": "a measured one from the Crystallography Open Database"}, "values": {"sites": {"Ag1": {"Vzz_1e21_V_per_m2": 13.9, "asymmetry": 0.21}, "Ag2": {"Vzz_1e21_V_per_m2": -18.1, "asymmetry": 0.15}, "Ti": {"Vzz_1e21_V_per_m2": -1.53, "asymmetry": 0.9, "Vzz_axis": "towards a neighbouring O", "isotope": "49Ti", "quadrupole_coupling_size_MHz": 9.14, "highest_NQR_line_MHz": 1.79}, "O1": {"Vzz_1e21_V_per_m2": 1.72, "asymmetry": 0.47, "isotope": "17O", "quadrupole_coupling_size_MHz": 1.06, "highest_NQR_line_MHz": 0.307}, "O2": {"Vzz_1e21_V_per_m2": 2.22, "asymmetry": 0.9, "isotope": "17O", "quadrupole_coupling_size_MHz": 1.37, "highest_NQR_line_MHz": 0.37}, "O3": {"Vzz_1e21_V_per_m2": -3.06, "asymmetry": 0.99, "isotope": "17O", "quadrupole_coupling_size_MHz": 1.9, "highest_NQR_line_MHz": 0.502}, "O4": {"Vzz_1e21_V_per_m2": 4.81, "asymmetry": 0.33, "isotope": "17O", "quadrupole_coupling_size_MHz": 2.98, "highest_NQR_line_MHz": 0.875}}}, "ground_state": {"method": "r²SCAN", "program": "dft", "energy_above_hull_meV_per_atom": 9, "magnetic_order": "none"}, "notes_on_the_results": {"notes": ["Where the asymmetry is near 1, Vzz's sign and axis say little."]}, "run_times": {"this_property": ["r²SCAN single point with electric field gradients (24 atoms, 135 k-points): 10 s on 16 vCPUs (AMD EPYC)."]}}